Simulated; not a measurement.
{"formula": "BaAg2SnS4", "space_group": "I222", "property": "relaxed structure and ground state", "method": {"name": "revPBE", "program": "dft", "in_general": "The crystal is relaxed with density functional theory in a plane-wave PAW code, using revPBE, a GGA functional, with spin. DFT starts from a learned potential's guess (PET-MAD or PET-OMat) where that lies near the starting structure, and from the starting structure too where the guess goes far. A few collinear magnetic orders are tried wherever a moment survives, and the relaxation keeps the starting symmetry unless such an order lowers it. All this is at 0 K, for perfectly ordered crystals, without zero-point energy, spin–orbit coupling, a Hubbard U or long-range dispersion forces."}, "values": {"volume_Å3_per_atom": 27.47, "density_g_per_cm3": 4.53, "formation_energy_eV_per_atom": -0.748, "band_gap_eV": 0.68, "least_direct_gap_eV": 1.2, "magnetic_order": "none"}, "structure": {"cell": {"a": 6.896, "b": 7.591, "c": 8.397}, "sites": [["Ag", "4i", 0, 0, 0.3174], ["Ba", "2b", 0.5, 0, 0], ["Sn", "2d", 0, 0.5, 0], ["S", "8k", 0.205, 0.3186, 0.1717]], "relaxed_in": "revPBE", "starting_structure": "a measured one from the Crystallography Open Database", "before_relaxation": {"space_group": "I222", "cell": {"a": 6.854, "b": 7.127, "c": 8.117}, "sites": [["Ag", "4i", 0, 0, 0.2959], ["Ba", "2b", 0.5, 0, 0], ["Sn", "2d", 0, 0.5, 0], ["S", "8k", 0.2016, 0.3057, 0.1681]]}}, "measured": ["Measured at an unlisted temperature: a = 6.854 Å, b = 7.127 Å and c = 8.117 Å (Teske and Vetter, Zeitschrift für anorganische und allgemeine Chemie 427, 200, 1976; COD 1509717). The relaxed volume is 10.9% larger. In the measured cell, the relaxed fractional coordinates put every atom within 0.18 Å of its measured place."], "notes_on_the_results": {"notes": ["Relaxed BaAg₂SnS₄: space group I222, 8 atoms in the primitive cell, 27.47 Å³ per atom, 4.53 g/cm³", "Neighbours: Ag has 4 S (2 at 2.46 and 2 at 3.06 Å, the nearest two 176° apart) and 1 Ag at 3.07 Å [AgS₄, with angles of 87, 94, 133 and 176°]. Ba has 8 S (4 at 3.39 and 4 at 3.47 Å) [BaS₈ triangular dodecahedron]. Sn has 4 S at 2.44 Å [SnS₄ tetrahedron]. S has 1 Sn at 2.44 Å, 2 Ag at 2.46 and 3.06 Å and 2 Ba at 3.39 and 3.47 Å. The shortest Ag–Sn distance is 3.77 Å.", "DFT ends in this structure both from the starting structure and from a learned potential's guess.", "Formation energy: −0.748 eV per atom, from fcc Ag (space group Fm-3m), bcc Ba (space group Im-3m), grey Sn (space group Fd-3m) and orthorhombic S₈ (space group Fddd).", "Magnetism: no moments survive from a start with parallel spins.", "Band gap (revPBE): 0.68 eV, indirect, from the zone-boundary point k = (0, 0, 1) to Γ. The least direct gap is 1.20 eV, at the zone-boundary point k = (0, 0, 1). Here k is in the reciprocal axes of the conventional cell."]}, "run_times": {"this_calculation": ["revPBE single point, 5 runs (8 atoms): from 10 s (6×6×6 k-mesh) to 12 s (4×4×4 k-mesh, spin-polarised) on 4 vCPUs (AMD EPYC), summing to 54 s.", "revPBE relaxation, 2 runs (8 atoms): 13 s (4×4×4 k-mesh, 6 steps) and 20 s (96 k-points, 7 steps) on 4 vCPUs.", "revPBE single point with band energies, 2 runs (8 atoms, 108 k-points): 8 s (bands at 8 k-points) and 15 s (bands at 95 k-points) on 4 vCPUs (AMD EPYC).", "Together these used 7.3 vCPU-minutes."]}}